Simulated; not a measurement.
{"formula": "Nb12WO33", "space_group": "C2", "property": "piezoelectric response", "method": {"name": "r²SCAN, from the Berry phases and stresses of strained cells, the Born charges and the vibrations at Γ, at 0 K", "program": "dft", "known_error": "In our tests of r²SCAN on three crystals like wurtzite, d₃₃ was 2 to 20% from the measured one, and a soft crystal's coefficients, or those whose electrons' and atoms' parts largely cancel, can be much further off."}, "notes": ["The coefficients are the independent ones of one domain, in Voigt's notation, with x along a and y in the plane of a and b. e is for a held strain, and d for a free crystal.", "The values leave out spin–orbit coupling.", "The remaining notes are on the crystal's structure and ground state.", "The gap in r²SCAN is typically 20 to 30% too narrow, by our tests."], "structure": {"cell": {"a": 22.432, "b": 3.822, "c": 17.837, "beta": 123.4}, "sites": [["Nb", "4c", 0.035, 0.0085, 0.2867], ["Nb", "4c", 0.0828, -0.0323, 0.619], ["Nb", "4c", 0.1311, 0.5122, 0.2324], ["Nb", "4c", 0.1333, 0.9962, 0.9543], ["Nb", "4c", 0.2011, 0.0061, 0.5262], ["Nb", "4c", 0.248, 0.5003, 0.1375], ["W", "2a", 0, 0.2537, 0], ["O", "2b", 0, -0.0071, 0.5], ["O", "4c", 0.0241, 0.0035, 0.6735], ["O", "4c", 0.0338, 0.5079, 0.0986], ["O", "4c", 0.0496, 0.0037, 0.8442], ["O", "4c", 0.0496, 0.5077, 0.2708], ["O", "4c", 0.072, 1.0018, 0.0137], ["O", "4c", 0.0903, 0.494, 0.6313], ["O", "4c", 0.1055, 0.0087, 0.2316], ["O", "4c", 0.1223, 0.007, 0.4038], ["O", "4c", 0.1479, 0.0019, 0.5749], ["O", "4c", 0.1494, 0.5006, 0.9908], ["O", "4c", 0.1748, -0.0022, 0.7504], ["O", "4c", 0.1793, 0.5054, 0.1763], ["O", "4c", 0.1969, 0.0029, 0.9189], ["O", "4c", 0.2067, 0.5074, 0.349], ["O", "4c", 0.2218, 0.5063, 0.5195], ["O", "4c", 0.2243, 1.0013, 0.1029]], "relaxed_in": "r²SCAN", "starting_structure": "a calculated one from the Materials Project"}, "values": {"largest_longitudinal_e_C_per_m2": 1.5, "largest_longitudinal_d_pC_per_N": 7.5, "largest_shear_d_pC_per_N": 8.7, "size_of_hydrostatic_d_pC_per_N": 1.7, "largest_longitudinal_g_mV_m_per_N": 17.9, "largest_thickness_coupling_k2_percent": 1.9, "largest_shear_thickness_coupling_k2_percent": 1.4, "largest_clamped_film_e31f_C_per_m2": 1.01, "largest_harvesting_figure_GPa": 2.5, "e_C_per_m2": {"e14": -0.05, "e16": -0.07, "e21": 0.27, "e22": -1.5, "e23": 0.11, "e25": -0.14, "e34": -0.01, "e36": -0.05}, "d_pC_per_N": {"d14": -0.8, "d16": -1.4, "d21": 3.1, "d22": -7.5, "d23": 2.6, "d25": -2.0, "d34": -0.2, "d36": -1.0}, "elastic_constants_GPa": {"C11": 295, "C12": 128, "C13": 81.0, "C22": 295, "C23": 111, "C33": 305, "C44": 51.8, "C55": 84.8, "C66": 47.6, "C15": -46.1, "C25": -5.4, "C35": 50.6, "C46": 2.3}}, "ground_state": {"method": "r²SCAN", "program": "dft", "energy_above_hull_meV_per_atom": 0, "magnetic_order": "none"}, "notes_on_the_results": {"notes": ["The longitudinal e is largest in size along b, at −1.50 C/m². Of that, 0.00 comes from the electrons with the atoms held, and −1.50 from the atoms' shifts, to which the vibration at 240 cm⁻¹ (74% O and 26% Nb, by kinetic energy) gives −1.20.", "A plate's most nearly longitudinal thickness vibration has a coupling k² of up to 1.9%, with the plate's normal along b. Along it, the static permittivity with the cell held is 45.7, and the stiffness against stretching is 295 GPa. A shear thickness vibration's k² is up to 1.4%, with the normal along (x, y, z) = (−0.60, 0.78, 0.21). Its motion is along (x, y, z) = (0.74, 0.63, −0.26), with an e of 0.69 C/m² in size and a stiffness at zero field of 89.7 GPa. The static permittivity along that normal is 43.2.", "In a film that its substrate holds in the plane, the transverse coefficient e₃₁,f, which is the charge on its faces for a stretch in the plane, is up to 1.01 C/m² in size, with the film's normal along b. With that normal, e₃₁,f is +1.01 C/m² for a stretch along (x, y, z) = (0.89, 0.00, −0.45), against +0.59 for one across that. Of the +1.01, −0.03 comes from the electrons with the atoms held, and +1.04 from the atoms' shifts, to which the vibration at 240 cm⁻¹ (74% O and 26% Nb, by kinetic energy) gives +0.86. The harvesting figure e₃₁,f²/ε is up to 2.5 GPa, with the normal along b, where the film's relative permittivity is 46.6.", "In size, the largest longitudinal d is 7.5 pC/N, along b. The largest voltage coefficient g of a plate with electrodes on its faces, which is d over the free crystal's permittivity, both along its normal, is 17.9 mV m/N, along b. The largest shear coefficient of any cut is 8.7 pC/N in size, with the field along (x, y, z) = (−0.44, 0.82, 0.38), and the shear in a plane that contains the field. The hydrostatic coefficient, which is the polarisation that an equal pressure on all sides gives, is 1.7 pC/N in size. For a field along the polar axis, in whichever sense gives the larger result, the least of the three principal strain coefficients is −3.9 pC/N."]}, "run_times": {"this_property": ["r²SCAN DFPT Γ-point phonons, permittivity and Born charges with their ground state (46 atoms, 40 k-points, further k-points of its own for the field's response): 12 min on 16 vCPUs (AMD EPYC).", "r²SCAN single point with Berry-phase polarisation, 9 runs (46 atoms, 7×7×7 k-mesh): 11 to 19 min each on 32 vCPUs (AMD EPYC), summing to 2.3 h.", "Together these used 78 vCPU-hours."]}}